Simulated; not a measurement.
{"property": "binding of a point defect to a dislocation", "host": "Si", "host_structure": "diamond-cubic", "dislocation": "Frank partial of vacancy type", "burgers_vector": "1/3⟨111⟩, 3.14 Å long", "line": "⟨110⟩", "fault_plane": "{111}", "form": "5/7 ring, with every atom fourfold (rings as seen along the line), which in r²SCAN lies 0.07 eV/Å above the lowest form found", "defect": "interstitial Zr", "series": ["Interstitials at the Frank partial of vacancy type in Si, by defect", "Interstitial Zr at the dislocations of Si, by dislocation", "Interstitial Zr at the Frank partial of vacancy type in diamond-cubic elements, by host"], "definition": "The defect's energy in the perfect crystal less that at its best place found at the core, each over the same cell without it, so that a positive value means attraction. The defect is defined by the atoms added and removed, and may take any shape. The main value has the Fermi level at the middle of each method's own gap, and on each side the charge that HSE06 makes stable there, among those found. The cores' own bands keep their filling.", "cell": "A periodic cell of 616 atoms, 15.4 Å long along the line, has two straight dislocations of opposite sign, joined by a ribbon of intrinsic stacking fault. Each lies 16 Å from the nearest other, and the cell was strained to cancel its mean stress, except along the line. One dislocation takes the defect.", "method": "Plane-wave PAW DFT in our DFT code, at 0 K, with no vibrations or spin–orbit coupling. Every run has a cutoff of 330 eV (the middle of its fade, and below the program's default for many elements) and Gaussian smearing of 0.01 eV. r²SCAN relaxed the structures, at its own lattice. The values in HSE06 and a dielectric-dependent r²SCAN hybrid (8.5% exact exchange, which is 1/ε∞ in r²SCAN) are single points on those. Each supercell's energy follows our DFT code's search for lower electronic states, magnetic ones included. The reference is a perfect supercell of 576 atoms with the same length along the line. Forces are under 0.02 eV/Å, at the k-point (¼, ¼, ¼). Charged cells have Kumagai and Oba's correction, with r²SCAN's static permittivity (a mean of 11.7), and the two cells are aligned by the potential at the atoms farthest from the cores. A charge counts only where our own test finds its carriers bound to the defect, and not spread through the cell or along a core. A carrier that only a hybrid's own relaxation would trap is missed.", "search": "At the core the learned potential PET-MAD made 96 relaxations, from unlike hollows and other places and from random leaps. At each charge of the main search another learned potential relaxed 76 starts. In 104 more in all, the interstitial had changed places with a near atom. DFT relaxed 19 structures: the lowest of those, and at other charges its own lowest. The perfect crystal was searched likewise, with 6 in DFT.", "known_errors": "This kind of calculation missed its small check against measurements. In Si, r²SCAN binds neutral O 44% and neutral B 90% more strongly than measured, and neutral Au 53% more weakly, though measurements average over sites. A weaker check of sites, mostly against images of nitride alloys, passed with 9 of 10: in eight cases in GaN, AlN and diamond (four from one experiment) r²SCAN puts the solute on the observed side of the core, as its size alone would, and in GaN it picks the dislocation that gathers more Al, but not the one that gathers more Mg. Binding energies in other hosts, and the charge levels, are unchecked. In 15 repeats, a cell with 1.8 times the atoms changed r²SCAN's binding by 0.025 eV (3%) on average, and by up to 0.08 eV (20%) for a charged dopant in GaAs. In 5, a longer line changed it by 0.016 eV (1%) on average. In 29 random cases, two searches from different seeds, one twice as wide and neither with exchanges of atoms, gave main values within 0.05 eV in 25. For a vacancy and an interstitial in SiC they differed by 0.6 and 0.7 eV (19 and 66%). In 6 cases the energy at some charge differed by over 0.1 eV, so the other charges and the levels are less sure. On 67 bindings in 14 semiconductors, r²SCAN in VASP differed by 0.024 eV (2%) on average, and at most by 0.18 eV (43%), for Cu in InP. That leaves out five in which VASP ended in another spin state, and those in which it gave no value. In 58 tests of r²SCAN, PBEsol and RPBE on small cells, these settings gave forces within 0.5% of those at 600 eV with the default cores.", "charge": {"at_the_core": 0, "in_the_perfect_crystal": 1}, "binding_energy_eV": {"r²SCAN": 1.81, "HSE06": 1.78, "dielectric-dependent r²SCAN hybrid": 1.81}, "agreement": "All find attraction. They span 0.03 eV, or 2% of their mean size.", "by_charge": {"+3": {"r²SCAN at the core": "not calculated", "r²SCAN in the perfect crystal": "10 Si at 2.51–2.87 Å, 1.0 μB, and metastable, as freeing carriers to a band gains 0.21 eV"}, "+2": {"r²SCAN at the core": "not calculated", "r²SCAN in the perfect crystal": "10 Si at 2.48–2.88 Å, 0.0 μB, and metastable, as freeing carriers to a band gains 0.08 eV"}, "+1": {"r²SCAN at the core": "8 Si at 2.56–3.03 Å, 1.0 μB", "r²SCAN in the perfect crystal": "10 Si at 2.52–2.81 Å, 3.0 μB", "binding_eV": {"r²SCAN": 1.59, "HSE06": 1.55}}, "0": {"r²SCAN at the core": "8 Si at 2.58–2.92 Å, 0.0 μB", "r²SCAN in the perfect crystal": "10 Si at 2.49–2.88 Å, 0.0 μB", "binding_eV": {"r²SCAN": 2.07, "HSE06": 2.15}}, "−1": {"r²SCAN at the core": "9 Si at 2.57–3.03 Å, 1.0 μB, but not stable while the clean core is neutral, so the core itself may hold these carriers", "r²SCAN in the perfect crystal": "10 Si at 2.49–2.83 Å, 1.0 μB"}, "−2": {"r²SCAN at the core": "not calculated", "r²SCAN in the perfect crystal": "10 Si at 2.50–2.81 Å, 0.0 μB, and metastable, as freeing carriers to a band gains 0.16 eV"}}, "charge_levels": {"about": "Transitions between the charges that count, in eV above the perfect crystal's valence edge, so with no shallow, hydrogen-like ones. HSE06 has only the charges that r²SCAN makes stable, or nearly so, in or near its gap, at the core or in the crystal. The core's are given only within the window in which the clean core stays neutral, as judged by the clean array's bands and by opening a bond to trap two carriers.", "r²SCAN": {"crystal's_gap": 0.77, "in_the_perfect_crystal": {"+1/0": 0.64, "0/−1": 0.7}, "window": [0.15, 0.54], "at_the_core": "none found", "binding_eV_with_the_Fermi_level_at_the_window's_ends": [1.59, 1.96]}, "HSE06": {"crystal's_gap": 1.15, "in_the_perfect_crystal": {"+3/+2": 0.01, "+2/+1": 0.16, "+1/0": 0.95, "0/−1": 1.07}, "window": [0.17, 0.92], "at_the_core": {"+1/0": 0.35}, "binding_eV_with_the_Fermi_level_at_the_window's_ends": [1.55, 2.12]}}, "by_place": {"about": "r²SCAN's binding at each unlike place that it relaxed, with the charge +1 there and in the perfect crystal.", "columns": ["x from the core's middle (Å)", "y", "the clean site's volume (% over the crystal's)", "nearest atoms", "binding (eV)"], "rows": [[1.2, -1.0, 1.1, "8 Si at 2.56–3.03 Å, with 1 μB, for 3 in the crystal", 1.59], [0.6, -2.5, 3.1, "8 Si at 2.52–3.04 Å, with 1 μB, for 3 in the crystal", 1.55], [1.5, 1.2, 2.8, "10 Si at 2.54–3.15 Å, with 1 μB, for 3 in the crystal", 1.44], [1.6, 1.2, 5.0, "9 Si at 2.57–3.21 Å, with 1 μB, for 3 in the crystal", 1.44], [0.8, -1.0, 1.1, "7 Si at 2.55–2.98 Å, with 1 μB, for 3 in the crystal", 1.29], [3.8, 1.1, 5.4, "8 Si at 2.56–3.04 Å, with 1 μB, for 3 in the crystal", 1.26], [-0.5, -2.0, 1.3, "11 Si at 2.55–3.17 Å, with 1 μB, for 3 in the crystal", 1.11]]}, "structures_in_r²SCAN": {"about": "Of the main states. Atoms are given in Å from the guest, with z along the line, and at the core y normal to {111}. The crystal's nearest neighbours are 2.36 Å apart. An interstitial's clean site is the six nearest atoms of the clean cell. A Löwdin charge depends on its basis, and suits only a comparison of the two places.", "clean_core": {"period_ang": 3.85, "in_7.70_ang_of_line": {"rings_of_3_4_5_or_7_atoms": {"5": 4, "7": 6}, "atoms_without_their_four_usual_neighbours": {}}, "shortest_and_longest_bonds_ang": {"Si–Si": [2.26, 2.56]}, "least_and_greatest_bond_angle_deg": [85, 134]}, "at_the_core": {"ang_from_the_core's_middle": 1.6, "side": "away from the extra half-plane (stretched)", "clean_site's_Voronoi_volume_percent_over_the_crystal's": 1.1, "electron's_potential_energy_at_the_clean_site_over_the_far_atoms'_eV": -0.12, "nearest_atoms": "8 Si at 2.58–2.92 Å", "host_atoms_that_moved_over_0.3_bonds": 3, "Lowdin_charge_e": 0.5, "moment_added_to_the_cell_muB": 0.0, "atoms": ["Zr 0.00 0.00 0.00", "Si 0.46 0.04 -2.53", "Si 1.84 1.56 0.92", "Si -1.55 0.70 2.12", "Si 0.21 -2.69 -0.35", "Si -1.70 0.79 -2.04", "Si -2.04 2.00 0.02", "Si 0.55 -0.25 2.84", "Si 1.83 1.65 -1.55", "Si -3.18 -1.00 1.75", "Si 1.42 -3.37 1.54", "Si -3.25 -0.98 -2.11", "Si 3.78 0.27 1.40", "Si 1.38 -3.26 -2.33"]}, "in_the_perfect_crystal": {"nearest_atoms": "10 Si at 2.52–2.81 Å", "host_atoms_that_moved_over_0.3_bonds": 0, "Lowdin_charge_e": 0.15, "moment_added_to_the_cell_muB": 3.0, "guest's_Hirshfeld_moment_muB": 0.88, "charge_correction_eV": 0.07, "atoms": ["Zr 0.00 0.00 0.00", "Si 1.19 -0.84 -2.06", "Si 1.19 -0.84 2.06", "Si 0.00 2.53 0.00", "Si -2.38 -0.84 0.00", "Si 1.15 1.62 -1.99", "Si 1.15 1.62 1.99", "Si -1.15 -1.63 -1.99", "Si -2.30 1.62 0.00", "Si -1.15 -1.63 1.99", "Si 2.30 -1.63 0.00"]}}, "run_times": ["r²SCAN relaxation of the host alone in the dipole's cell, with a search for lower electronic states, in our DFT code (616 atoms): 462 s on 32 vCPUs (AMD EPYC).", "a search of a defect's sites and shapes, with the learned potential PET-MAD, 2 runs (576 to 616 atoms): 297 to 518 s each on 16 vCPUs (AMD EPYC).", "r²SCAN relaxation of the defect in the dipole's cell, with a search for lower electronic states, in our DFT code, 19 runs (617 atoms): 51 to 94 s each on one H100.", "relaxations with a learned potential, and not DFT, 20 runs (577 to 617 atoms): 5 to 19 s each on one shared H100.", "r²SCAN relaxation of the host after the guest has left, in the dipole's cell, with a search for lower electronic states, in our DFT code, 5 runs (616 atoms): 29 to 42 s each on one H100.", "HSE06 single point of the defect in the dipole's cell, with a search for lower electronic states, in our DFT code, 3 runs (617 atoms): 67 to 76 s each on one H100.", "HSE06 single point of the host alone in the dipole's cell, with a search for lower electronic states, in our DFT code (616 atoms): 51 s on one H200.", "r²SCAN relaxation of carriers that the clean core traps, in the dipole's cell, with a search for lower electronic states, in our DFT code, 2 runs (616 atoms): 401 to 707 s each on 32 vCPUs (AMD EPYC).", "dielectric-dependent r²SCAN hybrid single point of the defect in the dipole's cell, with a search for lower electronic states, in our DFT code (617 atoms): 84 s on one H100.", "dielectric-dependent r²SCAN hybrid single point of the host alone in the dipole's cell, with a search for lower electronic states, in our DFT code (616 atoms): 67 s on one H200.", "r²SCAN relaxation of the host alone in the perfect supercell, with a search for lower electronic states, in our DFT code (576 atoms): 321 s on 32 vCPUs (AMD EPYC).", "r²SCAN relaxation of the defect in the perfect supercell, with a search for lower electronic states, in our DFT code, 6 runs (577 atoms): 50 to 135 s each on one H100.", "HSE06 single point of the defect in the perfect supercell, with a search for lower electronic states, in our DFT code, 6 runs (577 atoms): 56 to 258 s each on one H100.", "HSE06 single point of the host alone in the perfect supercell, with a search for lower electronic states, in our DFT code (576 atoms): 47 s on one H100.", "dielectric-dependent r²SCAN hybrid single point of the defect in the perfect supercell, with a search for lower electronic states, in our DFT code (577 atoms): 116 s on one H100.", "dielectric-dependent r²SCAN hybrid single point of the host alone in the perfect supercell, with a search for lower electronic states, in our DFT code (576 atoms): 56 s on one H200."]}